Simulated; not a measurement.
{"formula": "Cs3(NH3)4F3", "space_group": "I-43d", "property": "Bader charges", "method": {"name": "r²SCAN, with Bader's analysis of the density", "program": "our DFT code", "known_error": "In our tests on over 100 crystals, our DFT code's and VASP's mean charges of an element differed by 0.01 e in the median, and by about 0.3 e at most, in perchlorates, where our DFT code's match a calculation with all the electrons."}, "notes": ["A Bader charge is not an oxidation state: in a salt it's usually smaller, and in an alloy it also counts how the atoms share the space.", "Our own script averages the atoms' charges, and gives any maximum of the density on a bond between two like atoms of a non-metal or metalloid to those atoms.", "The remaining notes are on the crystal's structure and ground state.", "The gap in r²SCAN is typically 20 to 30% too narrow, by our tests."], "values": {"mean_charges_e": {"Cs": 0.89, "N": -1.27, "H": 0.41, "F": -0.86}, "mean_basin_volumes_Å3": {"Cs": 35.6, "N": 19.9, "H": 2.9, "F": 16.2}}, "structure": {"cell": {"a": 10.267}, "sites": [["Cs", "12a", 0.375, 0, 0.25], ["N", "16c", 0.0968, 0.0968, 0.0968], ["H", "48e", 0.0195, 0.0591, 0.1471], ["F", "12b", 0.875, 0, 0.25]], "relaxed_in": "r²SCAN", "starting_structure": "a calculated one from the Materials Project"}, "ground_state": {"method": "r²SCAN", "program": "our DFT code", "energy_above_hull_meV_per_atom": 0, "magnetic_order": "none"}, "run_times": {"this_property": ["Our DFT code, r²SCAN single point with Bader charges (44 atoms, 5×5×5 k-mesh): 10 s on 16 vCPUs (AMD EPYC)."]}}